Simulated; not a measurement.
{"formula": "Rh2Zn5", "space_group": "R-3m", "property": "relaxed structure and formation energy", "method": {"name": "r²SCAN", "program": "dft", "known_error": "On alloys and other crystals with few anions or none in our tests, it missed measured formation enthalpies by 0.05 eV per atom and volumes by 1.5% on average. Its competing phases and elements may have used any of our builds. Put on one zero, their energies agreed within 0.13 meV per atom in nine of ten, but about one magnetic run in fifty ended in another state."}, "notes": ["The hull is built from a list of measured and predicted phases of these elements, in the same method. Most of those were relaxed by a learned potential and then loosely by DFT, which in a few left the potential's cell as it was.", "In our tests the cohesive energies of 22 transition metals missed by 0.4 eV per atom on average, and a compound carries its elements' errors in proportion.", "The states at the Fermi level are averaged over about 0.1 eV.", "A label such as Zn1 counts that element's sites, in the structure's order.", "The formation energy is relative to fcc Rh and hcp Zn."], "values": {"formation_energy_eV_per_atom": -0.362, "energy_above_hull_meV_per_atom": 49, "cohesive_energy_eV_per_atom": 2.97, "band_gap_eV": 0.0, "states_at_fermi_level_per_eV_per_atom": 0.2, "unenhanced_sommerfeld_coefficient_mJ_per_K2_per_mol_of_atoms": 0.48, "density_g_per_cm3": 9.23, "volume_Å3_per_atom": 13.69, "magnetic_order": "none", "dimensions_of_bonding": 3, "is_polar": false, "nearest_neighbours_Å": {"Rh–Zn": 2.49, "Zn–Zn": 2.6}, "neighbours": {"Rh": "11 Zn at 2.49 to 2.89 Å", "Zn1": "8 Zn (2 at 2.60 and 6 at 2.91 Å) and 6 Rh at 2.64 Å", "Zn2": "7 Zn (1 at 2.60, 3 at 2.63 and 3 at 2.65 Å) and 4 Rh (1 at 2.61 and 3 at 2.89 Å)", "Zn3": "4 Rh (3 at 2.49 and 1 at 2.62 Å) and 7 Zn (3 at 2.63, 3 at 2.91 and 1 at 3.05 Å)"}, "shortest_distances_of_other_pairs_Å": {"Rh–Rh": 3.19}, "lowest_mixture_of_other_formulas": [{"formula": "RhZn3", "space_group": "I4/mmm", "share_of_atoms": 0.571, "formation_energy_eV_per_atom": -0.386, "structure_is_from": "Alexandria"}, {"formula": "RhZn2", "space_group": "Cmcm", "share_of_atoms": 0.429, "formation_energy_eV_per_atom": -0.428, "structure_is_from": "Alexandria"}], "energy_above_that_mixture_meV_per_atom": 42}, "structure": {"cell": {"a": 4.21, "c": 18.726}, "sites": [["Rh", "6c", 0, 0, 0.2783], ["Zn", "3a", 0, 0, 0], ["Zn", "6c", 0, 0, 0.1387], ["Zn", "6c", 0, 0, 0.4184]], "relaxed_in": "r²SCAN", "before_relaxation": {"source": "a calculated one from the Alexandria database", "space_group": "C2/c", "cell": {"a": 12.626, "b": 4.467, "c": 7.164, "beta": 98.11}, "sites": [["Rh", "8f", 0.0817, 0.2005, 0.1058], ["Zn", "4e", 0, 0.7078, 0.25], ["Zn", "8f", 0.1285, 0.3032, 0.4604], ["Zn", "8f", 0.2118, 0.1777, 0.8245]]}}, "notes_on_the_results": {"notes": ["DFT reaches this structure both by itself and after a learned potential has taken the relaxation's first steps. No distortion of lower symmetry was looked for, except any that an order of spins or orbitals brings, so the crystal may be unstable against one.", "The crystal's relaxation began in space group C2/c with 14 atoms in the primitive cell, and ended within 0.03 Å of the higher symmetry of space group R-3m.", "The crystal lies 49 meV per atom above another structure of this formula, one built by analogy with a form of Rh₂Cd₅, in space group Pbam. That structure has a formation energy of −0.411 eV per atom and 14.5 Å³ per atom, and is listed with 14 atoms in its primitive cell. On its own mesh of k-points, that structure's gap is zero in r²SCAN.", "No lower state came from starting with parallel spins."]}, "run_times": {"relaxation_and_ground_state": ["The learned potential PET-MAD, first guess at the structure, which DFT may not use (14 atoms): 16 s on 4 vCPUs (Intel Xeon).", "r²SCAN single point, 10 runs: from 4 s (7 atoms, 432 k-points, light settings) to 35 s (14 atoms, 200 k-points, spin-polarised, light settings) on 4 vCPUs, summing to 2.5 min.", "r²SCAN relaxation, 6 runs: from 12 s (7 atoms, 392 k-points, 5 steps) to 76 s (7 atoms, 1,323 k-points, 5 steps) on 4 vCPUs, summing to 4.5 min.", "r²SCAN single point with band energies (7 atoms, 500 k-points, bands at 264 k-points): 25 s on 4 vCPUs (Intel Xeon Platinum 8223CL).", "Together these used 31 vCPU-minutes."]}}